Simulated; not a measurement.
{"formula": "ScZrPd2", "space_group": "Cmcm", "property": "optical response and colour of a metal", "method": {"name": "r²SCAN", "program": "dft", "known_error": "In our tests on 21 metals, its reflectance near 633 nm missed the measured one by 4 percentage points in the median, but by 19 to 28 in copper, TiN and AuAl₂, and in an earlier test by 38 in VN."}, "notes": ["The spectrum is that of independent particles, without local fields or spin–orbit coupling. The free electrons' damping isn't calculated, but taken as 0.1 eV. The transitions between bands are smeared by 0.1 eV, and their lifetimes, which would smooth peaks and dips, are left out.", "A reflectance is a flat surface's at normal incidence, and the colour is that of its mirror reflection in daylight. They and ε are means over polarisations. The film is free-standing and has that mean ε, and the sunlight is AM1.5G. The sphere is far smaller than the wavelength, and a value for a range is a mean over photon energy. The dip is the lowest clear local minimum from 390 to 750 nm, and its place is only rough.", "The lowest plasmon is taken as the first energy at which ε₁ rises through zero with an ε₂ under 2, or under 5 if that zero is sharp. The strongest peak of energy loss can lie far higher. Over 8 eV ε₁ often grazes zero, so the plasmon can be many eV wide, and another zero could have counted. Its energy hasn't been tested against measurement."], "values": {"unscreened_plasma_energy_of_free_electrons_eV": 3.78, "least_unscreened_plasma_energy_over_polarisations_eV": 2.9, "polarisation_of_plasmon_and_onset": "along a", "lowest_plasmon_eV": 11.68, "interband_onset_eV": null, "reflectance_percent": {"450 nm": 37, "550 nm": 44, "633 nm": 58, "650 nm": 58}, "permittivity_at_633_nm": {"ε1": -5.9, "ε2": 13}, "dip_in_reflectance": {"wavelength_nm": 390, "reflectance_percent": 33}, "interband_ε2": {"0.5 eV": 75, "0.75 eV": 51, "1 eV": 42, "1.25 eV": 30, "1.5 eV": 20, "2 eV": 12, "3 eV": 8.9, "5 eV": 13}, "plasmonic_quality_−ε1/ε2_at_633_nm": 0.47, "colour_CIELAB": {"L*": 74, "a*": 9, "b*": 10, "C*": 14}, "sunlight_absorbed_by_an_opaque_piece_percent": 42, "daylight_through_a_10_nm_film_percent": 42, "width_of_hyperbolic_range_eV": 0.0, "absorption_of_a_small_sphere_in_water_um2_per_um3": {"400 to 700 nm": 22, "700 to 1350 nm": 5.6}, "mean_interband_ε2_from_800_to_2500_nm": 41}, "structure": {"cell": {"a": 3.347, "b": 19.476, "c": 4.527}, "sites": [["Sc", "4c", 0, 0.0572, 0.25], ["Zr", "4c", 0, 0.8076, 0.25], ["Pd", "4c", 0, 0.4335, 0.25], ["Pd", "4c", 0, 0.6689, 0.25]], "relaxed_in": "r²SCAN", "starting_structure": "a calculated one from the Alexandria database"}, "ground_state": {"method": "r²SCAN", "program": "dft", "energy_above_hull_meV_per_atom": 25, "magnetic_order": "none"}, "notes_on_the_results": {"notes": ["The free electrons' plasma energy is 3.78 eV (4.6 along a, 2.9 along b and 3.7 along c). The plasmon is given for light polarised along a, where the crystal conducts best. That polarisation's ε₁ first rises through zero at 2.63 eV, but with an ε₂ of 8.1 that is too damped to count as a plasmon. The lowest zero that is sharp, or has little loss, is the plasmon at 11.68 eV.", "Up to 8 eV, the mean ε₂ of the transitions between bands has a local peak of 13 at 5.0 eV. For light polarised along a, the ε₂ of the transitions between bands is already over 1 at 0.3 eV, the lowest energy that is looked at, so no onset is given. A clear window, in which it stays under 1 just above the plasmon, is looked for only where the plasmon lies under 5 eV.", "At 633 nm, depending on the polarisation, it reflects 55% along a, 61% along b and 57% along c, a contrast of 6 points.", "The absorption of a small sphere of it in water has no strong, clear peak between 0.5 and 5 eV. The sphere's plasmon needs ε₁ near −3.5 and a small ε₂.", "From 2.22 eV to 2.62 eV, ε₁ is negative for one polarisation and positive for another, and that is the widest of several such stretches. But to count as hyperbolic it has to be larger in size than ε₂ in both, and no such range is 0.05 eV wide. Within that stretch it comes nearest at 2.33 eV, where ε is −1.1 + 9.9i along a, −2.0 + 8.1i along b and 1.8 + 7.7i along c."]}, "run_times": {"this_property": ["r²SCAN single point with independent-particle optics (8 atoms, 450 k-points, 225-point k-mesh for the optics, 145 bands, k·p interpolation between the k-points): 90 s on 4 vCPUs (AMD EPYC)."]}}